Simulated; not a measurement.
{"guest": "Rh", "face": "PtSi(011)", "about": "Rh in place of Si, from the face inwards. That bears on whether it gathers at the face of a growing film of PtSi, or is buried in it. The face was cut from the crystal with a = 5.66, b = 3.63, c = 5.97 Å, with Si outermost.", "method": "Plane-wave PAW DFT in VASP 6.6.1, with its usual datasets at 450 eV. rev-vdW-DF2 made the structures, from the proposals of the learned potential PET-MAD. RPBE, BEEF-vdW and r²SCAN+rVV10 are single points on those, with all lengths scaled to each one's own lattice. The face is an ideal one, in a small cell with no other defect, and energies are electronic unless they say otherwise. The slab is Pt32Si32, 11.3 Å thick with its lowest 20 atoms held, in a cell of 0.79 nm² by 24.9 Å. Its k-mesh is 3×3 for structures and 4×4 shifted for energies, which are extrapolated from a Gaussian smearing of 0.2 eV, and have a dipole correction. The slab's runs have no spin, and each state was tested for a magnet from one start in rev-vdW-DF2. As the clean slab relaxed, an atom moved by 0.34 Å from the ideal cut. Against rev-vdW-DF2's, lengths are +0.7% in RPBE, +0.5% in BEEF-vdW, -0.5% in r²SCAN+rVV10. The guest is counted from solid Rh, and the atom that it replaces from solid Si, which needn't be in equilibrium with this compound.", "search": "One Si atom was replaced in each of 4 of its planes. At each site, PET-MAD relaxed 32 starts up to 1.5 Å off the site, and DFT the lowest one or two that stayed within 2.4 Å of it and left the other atoms on theirs. Any structure in which whole planes of the film had slid was set aside, even if lower, since these values are for the unfaulted film. The guest may be lower between the atoms, on top of the face, or where a neighbour has filled the site, none of which is sought here, and nor is any barrier.", "known_errors": ["Our check against measurements, mostly quoted ones, had only lone atoms in pure metals, with no halogen and only two on a lattice site. It added the interstitials' zero-point energies. For the deepest H's energy against the enthalpy of solution in the bulk, in 14 cases (H), rev-vdW-DF2 was off by a mean 0.11 eV (24% of their mean size), and by 21% in the changes between them, which met our mark. The first figure is 42% in RPBE, 52% in BEEF-vdW and 23% in r²SCAN+rVV10. For the face's state against the deepest, beside the enthalpy of segregation, in 15 cases (C, S, Si and H), rev-vdW-DF2 was off by a mean 0.29 eV (23% of their mean size), and by 56% in the changes between them, which missed our mark. The first figure is 25% in RPBE, 25% in BEEF-vdW and 30% in r²SCAN+rVV10. Those on a lattice site were off by 0.70 eV (50%) and 0.75 eV (79%), against measurements that we had marked beforehand as weak.", "In random samples, the differences between a case's states and tops moved by a mean 0.01 eV (1% of their mean size) and at most 0.10 eV, in 174 cases, with two more k-points each way in rev-vdW-DF2. Lone atoms' formation energies then moved by a mean 0.01 eV (1% of their mean size) and at most 0.14 eV, in 171 cases. The Bader charges' grid wasn't tested.", "Our DFT code, a second code with its own datasets, differed on the energies between states and tops by a mean 0.02 eV (1% of their mean size) and at most 0.14 eV, in 122 cases, and in r²SCAN+rVV10 by a mean 0.02 eV (1% of their mean size) and at most 0.15 eV, in 122 cases. It didn't repeat the formation energies.", "On lattice sites, a larger slab moved those differences in rev-vdW-DF2 by a mean 0.11 eV (13% of their mean size) and at most 0.53 eV, in 18 cases, and the formation energies by a mean 0.09 eV (5% of their mean size) and at most 0.59 eV, in 20 cases.", "Between the atoms, a larger slab moved those differences in rev-vdW-DF2 by a mean 0.08 eV (4% of their mean size) and at most 0.37 eV, in 9 cases, and the formation energies by a mean 0.05 eV (4% of their mean size) and at most 0.20 eV, in 9 cases.", "With three times the starts, on the same potential, 1 of 119 states and 1 of 15 tops were new or over 0.05 eV lower."], "sites": [{"site_under_the_outermost_atoms_Å": 0.0, "the_guest_lies": "beside or over the vacancy, rather than in it", "formation_energy_eV": {"rev-vdW-DF2": 1.42, "RPBE": 1.05, "BEEF-vdW": 1.07, "r²SCAN+rVV10": 1.31, "range": "0.37 eV, 31% of their mean size", "signs": "agree"}, "energy_over_that_at_5.1_Å_eV": {"rev-vdW-DF2": -0.22, "RPBE": -0.47, "BEEF-vdW": -0.35, "r²SCAN+rVV10": -0.36, "range": "0.25 eV, 71% of their mean size", "signs": "agree"}, "in_rev-vdW-DF2": {"move_off_the_site_Å": 1.95, "height_over_the_clean_face's_outermost_atoms_Å": -1.95, "nearest_neighbours_Å": {"Si": [2.23, 2.25, 2.28], "Pt": [2.64, 2.65, 2.69, 2.7, 2.7]}, "bader_charge_e": -0.83, "largest_move_of_a_film_atom_Å": 1.02, "it_and_its_neighbours_Å": "Rh 0.00 0.00 -1.95; Si -1.66 1.07 -2.98; Si 1.24 1.51 -0.84; Si 0.85 -1.79 -3.08; Pt -2.39 -0.49 -0.94; Pt 2.39 -0.68 -1.02; Pt 0.01 -2.47 -0.90; Pt 0.81 0.51 -4.47; Pt -1.12 2.19 -0.82"}}, {"site_under_the_outermost_atoms_Å": 1.9, "the_guest_lies": "in the site", "formation_energy_eV": {"rev-vdW-DF2": 1.57, "RPBE": 1.35, "BEEF-vdW": 1.29, "r²SCAN+rVV10": 1.56, "range": "0.28 eV, 19% of their mean size", "signs": "agree"}, "energy_over_that_at_5.1_Å_eV": {"rev-vdW-DF2": -0.06, "RPBE": -0.17, "BEEF-vdW": -0.13, "r²SCAN+rVV10": -0.11, "range": "0.11 eV, 94% of their mean size", "signs": "agree"}, "in_rev-vdW-DF2": {"move_off_the_site_Å": 0.38, "height_over_the_clean_face's_outermost_atoms_Å": -2.04, "nearest_neighbours_Å": {"Si": [2.29, 2.4], "Pt": [2.63, 2.68, 2.69, 2.73, 2.74]}, "bader_charge_e": -0.45, "largest_move_of_a_film_atom_Å": 0.6, "it_and_its_neighbours_Å": "Rh 0.00 0.00 -2.04; Si -0.95 -1.48 -0.56; Si -2.16 -0.55 -2.95; Pt 0.37 2.42 -1.08; Pt -0.05 -1.20 -4.44; Pt -2.28 0.55 -0.72; Pt 2.47 0.49 -0.98; Pt 1.25 -2.29 -1.20"}}, {"site_under_the_outermost_atoms_Å": 3.1, "the_guest_lies": "in the site", "formation_energy_eV": {"rev-vdW-DF2": 1.53, "RPBE": 1.27, "BEEF-vdW": 1.15, "r²SCAN+rVV10": 1.47, "range": "0.38 eV, 28% of their mean size", "signs": "agree"}, "energy_over_that_at_5.1_Å_eV": {"rev-vdW-DF2": -0.11, "RPBE": -0.24, "BEEF-vdW": -0.26, "r²SCAN+rVV10": -0.2, "range": "0.15 eV, 74% of their mean size", "signs": "agree"}, "in_rev-vdW-DF2": {"move_off_the_site_Å": 0.42, "height_over_the_clean_face's_outermost_atoms_Å": -2.74, "nearest_neighbours_Å": {"Si": [2.38, 2.5, 2.65], "Pt": [2.68, 2.71, 2.75, 2.78, 2.81]}, "bader_charge_e": -0.36, "largest_move_of_a_film_atom_Å": 0.69, "it_and_its_neighbours_Å": "Rh 0.00 0.00 -2.74; Si -0.04 -2.29 -2.09; Si 1.11 -0.66 -0.60; Si -1.20 -1.15 -4.81; Pt -1.27 -0.25 -0.39; Pt 2.28 0.77 -3.98; Pt 1.02 -1.96 -4.38; Pt 1.40 1.68 -1.02; Pt -2.41 0.80 -3.95"}}, {"site_under_the_outermost_atoms_Å": 5.1, "the_guest_lies": "in the site", "formation_energy_eV": {"rev-vdW-DF2": 1.63, "RPBE": 1.51, "BEEF-vdW": 1.42, "r²SCAN+rVV10": 1.67, "range": "0.25 eV, 16% of their mean size", "signs": "agree"}, "in_rev-vdW-DF2": {"move_off_the_site_Å": 0.32, "height_over_the_clean_face's_outermost_atoms_Å": -5.06, "nearest_neighbours_Å": {"Si": [2.35, 2.38], "Pt": [2.66, 2.66, 2.67, 2.69, 2.84, 2.85]}, "bader_charge_e": -0.45, "largest_move_of_a_film_atom_Å": 0.53, "it_and_its_neighbours_Å": "Rh 0.00 0.00 -5.06; Si -0.02 2.16 -5.97; Si 1.21 1.21 -3.41; Pt -2.37 -0.79 -4.14; Pt 1.00 0.35 -7.50; Pt -1.16 1.91 -3.60; Pt 2.43 -0.83 -4.26; Pt -0.02 -2.62 -3.96; Pt -1.37 -1.49 -7.07"}}], "run_times": ["rev-vdW-DF2 single points on a crystal at several volumes in VASP, 3 runs (1 to 8 atoms): 361 to 790 s each on 16 vCPUs (AMD EPYC).", "RPBE single points on a crystal at several volumes in VASP, 3 runs (1 to 8 atoms): 23 to 208 s each on 16 vCPUs (AMD EPYC, Intel Xeon).", "BEEF-vdW single points on a crystal at several volumes in VASP, 3 runs (1 to 8 atoms): 242 to 862 s each on 16 vCPUs (AMD EPYC, Intel Xeon).", "r²SCAN+rVV10 single points on a crystal at several volumes in VASP, 3 runs (1 to 8 atoms): 82 to 845 s each on 16 vCPUs (AMD EPYC).", "a search with the learned potential PET-MAD, 5 runs (64 atoms): 56 to 93 s each on 16 vCPUs (AMD EPYC).", "rev-vdW-DF2 relaxation of a slab in VASP, with the learned potential PET-MAD choosing the steps, 8 runs (64 atoms): 661 to 1,814 s each on 16 vCPUs (AMD EPYC).", "rev-vdW-DF2 single point on a slab in VASP, with Bader's charges by critic2, 5 runs (64 atoms): 338 to 670 s each on 16 vCPUs (AMD EPYC, Intel Xeon).", "RPBE, BEEF-vdW and r²SCAN+rVV10 single points on a slab in VASP, 5 runs (64 atoms): 1,931 to 3,320 s each on 16 vCPUs (AMD EPYC, Intel Xeon).", "rev-vdW-DF2 test for spin in VASP, 5 runs (64 atoms): 1,245 to 8,167 s each on 16 vCPUs (AMD EPYC)."]}